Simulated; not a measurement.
{"formula": "Rb2H(BH4)", "space_group": "Imm2", "property": "electric field gradients and quadrupole couplings", "method": {"name": "r²SCAN", "program": "dft", "known_error": "In our tests on 74 crystals, 83 quadrupole couplings of various elements lay typically 10% from the measured ones, and within 25% four times in five, though small ones can be far off."}, "notes": ["The gradients are for atoms at rest. Vzz is the tensor's principal value of largest size. A coupling is the size of eQVzz/h, for the isotope's tabulated quadrupole moment Q (Stone, IAEA, INDC(NDS)-0833, 2021). A site's number counts its element's sites in the structure's order.", "Our tests had no ²H.", "The remaining notes are on the crystal's structure and ground state.", "The gap in r²SCAN is typically 20 to 30% too narrow, by our tests."], "values": {"sites": {"Rb": {"Vzz_1e21_V_per_m2": 3.02, "asymmetry": 0.65, "isotope": "87Rb", "quadrupole_coupling_size_MHz": 9.74, "highest_NQR_line_MHz": 5.2}, "B": {"Vzz_1e21_V_per_m2": -0.151, "asymmetry": 0.76, "Vzz_axis": "along b", "isotope": "11B", "quadrupole_coupling_size_MHz": 0.148, "highest_NQR_line_MHz": 0.081}, "H1": {"Vzz_1e21_V_per_m2": -0.023, "asymmetry": 0.16, "isotope": "2H", "quadrupole_coupling_size_MHz": 0.0016, "highest_NQR_line_MHz": 0.0013}, "H2": {"Vzz_1e21_V_per_m2": 1.71, "asymmetry": 0.0, "isotope": "2H", "quadrupole_coupling_size_MHz": 0.119, "highest_NQR_line_MHz": 0.089}, "H3": {"Vzz_1e21_V_per_m2": 1.89, "asymmetry": 0.06, "isotope": "2H", "quadrupole_coupling_size_MHz": 0.131, "highest_NQR_line_MHz": 0.1}}}, "structure": {"cell": {"a": 5.073, "b": 8.016, "c": 6.33}, "sites": [["Rb", "4d", 0, 0.229, 0], ["B", "2a", 0, 0, 0.4353], ["H", "2b", 0, 0.5, 0.3698], ["H", "4c", 0.1965, 0, 0.322], ["H", "4d", 0, 0.1247, 0.5452]], "relaxed_in": "r²SCAN", "starting_structure": "a calculated one from the Alexandria database"}, "ground_state": {"method": "r²SCAN", "program": "dft", "energy_above_hull_meV_per_atom": 42, "magnetic_order": "none"}, "notes_on_the_results": {"notes": ["By Löwdin's projections, B's p orbital along the axis of Vzz holds 0.98 electrons, and the two across it 0.95 each on average. These counts move charge from anions to cations, so they compare only between sites with like neighbours, and to about 0.03 electron. In our tests an imbalance of under 0.2 electron followed the gradient poorly."]}, "run_times": {"this_property": ["r²SCAN single point with electric field gradients (8 atoms, 384 k-points): 11 s on 4 vCPUs (Intel Xeon).", "r²SCAN single point (8 atoms, 384 k-points): 17 s on 4 vCPUs (Intel Xeon).", "Together these used 1.9 vCPU-minutes."]}}